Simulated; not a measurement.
{"formula": "Ti2CrIn", "space_group": "P4/mmm", "property": "magnetic ground state among collinear orders", "method": {"name": "r²SCAN", "program": "dft", "known_error": "On metals of V to Ni other than oxides and halides in our tests, it told rightly whether a magnet has a net moment or is an antiferromagnet in 82 of 96, made strong magnets' net moments 14% too large on average, and gave moments to 13 of 22 that have no magnetic order. Its competing phases and elements may have used any of our builds. Put on one zero, their energies agreed within 0.13 meV per atom in nine of ten, but about one magnetic run in fifty ended in another state."}, "notes": ["The moments are spins alone, and a site's is that within a sphere whose radius is about 0.4 of its atom's shortest bond.", "r²SCAN puts the magnetic metals Cr, Fe and Co too low in energy beside many of their compounds, so one that has been made can seem unstable, most of all where that element is among its competing phases.", "Plain r²SCAN's moments in the antiferromagnetic metals that we tested were about right where the measured ones are large, but 1 to 2 μB too high where those are about 2 μB or less. Plain r²SCAN also gives moments, small or large, to many metals that have no magnetic order."], "caution": "Some of these results are doubtful; see the notes after them.", "structure": {"cell": {"a": 3.188, "c": 6.493}, "sites": [["Ti", "2g", 0, 0, 0.2097], ["Cr", "1c", 0.5, 0.5, 0], ["In", "1d", 0.5, 0.5, 0.5]], "relaxed_in": "r²SCAN", "starting_structure": "a calculated one from the Alexandria database"}, "values": {"magnetic_order": "antiferromagnetic", "kind_of_order_is_decided_in_this_method": true, "net_moment_μB_per_formula_unit": 0.0, "site_moments_μB": {"Ti": [0.53, -0.53], "Cr": [1.1, -1.1]}, "list_of_orders": [{"order": "the ground state's order (spins opposed in all of the Cr–Ti pairs at 2.63 Å and all of the Ti–Ti pairs at 3.81 Å)", "energy_meV_per_magnetic_atom": -23}, {"order": "Cr opposed to Ti (spins opposed in all of the Cr–Ti pairs at 2.63 Å and none of the Ti–Ti pairs at 3.81 Å)", "energy_meV_per_magnetic_atom": 0}, {"order": "no moments", "energy_meV_per_magnetic_atom": 56}]}, "ground_state": {"method": "r²SCAN", "program": "dft", "energy_above_hull_meV_per_atom": 35}, "notes_on_the_results": {"notes": ["By their coarse meshes of k-points, the list's energies can be several meV off.", "Spins are parallel out to 6.38 Å, and opposed in all of the Cr–Cr pairs at 6.49 Å and in none at 7.13 Å. The spins form alternating (001) layers, 6.5 Å apart.", "This is the lowest state found from 19 collinear starts. The list's distances and energies, per Cr, are from rougher runs with fewer k-points, on the structure relaxed from parallel spins. With the two compared states relaxed and with the full k-points, this state lies 25 meV per Cr below the state that parallel spins led to. Some spins of a parallel start turned over by themselves, so there is no relaxed parallel state to compare with."]}}